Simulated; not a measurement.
{"formula": "LaNiAlN", "space_group": "P4/nmm", "property": "orbital make-up of the electronic states", "method": {"name": "r²SCAN, with Löwdin's projections of the states", "program": "our DFT code", "known_error": "In our tests on 61 crystals, our DFT code and VASP agreed within 0.05 eV on a centre and 1 point on a share nine times in ten, but another choice of orbitals often changes a share by 10 to 60% of itself, and typically moves a centre by 0.1 eV, or by 0.3 for an early metal's d and 0.7 for a metal's p."}, "notes": ["Our DFT code projects the states on free atoms' orbitals, made orthogonal by Löwdin's method, and our own script averages over energy, so counts and shares are approximate.", "A shell's centre is the mean energy of the middle 80% of its filled states, over all its element's atoms, and its marks are the means around their 10% and 90% points. Its count includes its share of the bonds, so a formally empty shell has one too.", "What a shell has below the lowest energy that is counted, as in the 2s bands of N, O and F, is left out, so its count can be short.", "Energies are from the Fermi level, and states are counted down to −12 eV. A shell may have gaps between its marks, so its centre is a mean and needn't be a level. Weight in a distant band can pull a mark far out, and the centre too.", "Densities of states are of both spins, and are converged to about 5%, except beside narrow peaks and in dips. Those at the Fermi level are averaged over about 0.1 eV, so beside a steep edge they take in its tail.", "The rest of the states lies in shells that aren't named, such as most elements' outer s, or in no orbital, as between the atoms. Most metals' empty p shells aren't projected on, so their neighbours' counts and shares take in part of that weight.", "The d shell of La is wide enough to take in part of the neighbours' states, so its weight in the filled states and at the Fermi level can be too high.", "The f shell of La is empty in the free atom, so its count is mixed in from other states, and its weight in the filled states and at the Fermi level depends much on the projection."], "values": {"filled_shells": {"La 5d": {"electrons_per_atom": 1.6, "centre_eV": -2.94, "lower_mark_eV": -5.1, "upper_mark_eV": -0.5}, "La 4f": {"electrons_per_atom": 0.2, "centre_eV": -2.39, "lower_mark_eV": -4.4, "upper_mark_eV": -0.3}, "Ni 3d": {"electrons_per_atom": 8.9, "centre_eV": -1.91, "lower_mark_eV": -3.0, "upper_mark_eV": -1.0}, "Al 3p": {"electrons_per_atom": 1.9, "centre_eV": -2.93, "lower_mark_eV": -5.6, "upper_mark_eV": -0.7}, "N 2p": {"electrons_per_atom": 4.1, "centre_eV": -3.16, "lower_mark_eV": -4.6, "upper_mark_eV": -1.9}}, "states_at_the_fermi_level_per_eV_per_atom": 0.37, "mean_states_per_eV_per_atom_in_ranges_from_the_fermi_level": {"−1.5 to 0 eV": 0.64, "−0.3 to 0 eV": 0.46, "0 to 0.3 eV": 0.32, "0 to 1.5 eV": 0.36}, "shares_at_the_fermi_level_percent": {"Ni 3d": 30, "La 5d": 23, "Al 3p": 19, "N 2p": 9, "La 4f": 4, "the rest": 14}, "states_at_the_fermi_level_per_eV_per_atom_of_its_element": {"La 5d": 0.34, "La 4f": 0.063, "Ni 3d": 0.45, "Al 3p": 0.28, "N 2p": 0.14}}, "structure": {"origin_choice": 2, "cell": {"a": 3.809, "c": 8.886}, "sites": [["La", "2c", 0.25, 0.25, 0.3536], ["Ni", "2a", 0.75, 0.25, 0], ["Al", "2c", 0.25, 0.25, 0.843], ["N", "2c", 0.25, 0.25, 0.6306]], "relaxed_in": "r²SCAN", "starting_structure": "a calculated one from the Alexandria database"}, "ground_state": {"method": "r²SCAN", "program": "our DFT code", "energy_above_hull_meV_per_atom": 108, "magnetic_order": "none"}, "notes_on_the_results": {"notes": ["Within 1.5 eV of the Fermi level the density of states, per eV and atom and averaged over about 0.1 eV, is highest (1.41) at −1.35 eV. Within 1.5 eV of the Fermi level it is lowest (0.24) at the upper end of that range."]}, "run_times": {"this_property": ["Our DFT code, r²SCAN single point with density of states (8 atoms, 324 k-points, 2,312-point k-mesh for the density of states): 10 s on 16 vCPUs (AMD EPYC)."]}}